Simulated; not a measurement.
{"what": "One F atom of 5 eV hits a monolayer of WS₂, along the normal, as an ion from a plasma would", "aimed_at": "point 1 of an evenly scattered sequence", "series": "Other records change one of the energy, the projectile, the angle, the aim and the surface.", "method": "Born–Oppenheimer dynamics on r²SCAN forces from plane-wave PAW DFT in VASP, at a cutoff of 400 eV, with the PAW files S_GW, W_sv_GW and F_GW_new, the Γ point, Gaussian smearing of 0.08 eV and no dipole correction. Our script moved the atoms by velocity Verlet, with a varying time step. The slab was relaxed in r²SCAN, to forces of 0.01 eV/Å, and starts at rest, with no thermal or zero-point motion. The F arrives as a neutral atom with 5 eV far from the surface, and stands for an ion that has been neutralised on its way in. It starts spin-polarised, and the total spin is free to change. Atoms over 7.1 Å to the side of the first contact have a weak friction, which takes up what would have spread sideways, unless the projectile has touched them or they're off their sites. Spin-polarised states are tried as atoms come loose. They're also tried every 70 steps while a bond is broken. From 38 fs on, up to 32 more trials come every four steps while a recoil of B, C, N, O, S, Se, Mo or W that has been torn from its bonds has no moment, or has come back with a high spin (when a lower one is tried), and up to 20 of them every ten steps while a bond is broken and there's no spin. A torn recoil counts as loose. If a trial's state is lower, and the atom or group that gains the moment is loose, that gets the difference back as motion, having been pulled back by too high a state. Otherwise the difference is lost. Whatever comes clear of the slab is taken out of the cell, and its energy is corrected for the rest of its way by calculating it and the slab apart. The run ends 60 fs after the last atom had 1 eV or was on its way out, or at a limit of time or steps. It goes on for up to 510 fs after the hardest collision while a halogen, or a projectile heavier than He, is driven in and most of the energy is potential, since it may then rebound. If a bond has changed, or the slab has gained or lost an atom, it's then relaxed with its back held, which is a sudden quench.", "surface": "The sheet has the bulk crystal's lattice, and hangs free. For this impact it was repeated sideways, to 2.25 times the area. The cell is W₃₆S₇₂, over 313 Å², and 3.1 Å thick.", "known_errors": "This is one trajectory, and no yield or mean. The first collision changes smoothly with the aim and the energy, but what leaves and what damage stays can change wholly with a shift of a few tenths of an Å, as a real surface's vibrations would bring. The surface is undamaged, where one under a plasma is soon disordered. The electrons stay in their ground state, so an ion's neutralisation energy and any heating of the electrons are left out. The usual cells' sizes and frictions were tested with the learned potential NEP89 and a ZBL repulsion, on 780 impacts of Ar at 25 to 75 eV on 13 surfaces, against cells of about 800 to 1,500 atoms, which for the amorphous ones were wider but no deeper. The projectile's fate was the same in 97%, and the energy that it kept differed by a mean 0.4% of the impact's. Where either cell lost an atom off its top, both lost as many in about 70%. The counts of broken bonds differed by 28% of their mean. The sheet has no substrate, which would stiffen it, and could catch or send back what passes through. This sort of impact hasn't been checked against measurements.", "doubts": ["Some of these results are doubtful; see the notes after them."], "depths": "Depths count down from the host's top, which is the highest atom of its own elements in the slab at rest, outside any loose molecule, and are negative above that. Bonds are judged by distance.", "first_atoms_near_the_line_of_flight_in_r²SCAN": [{"atom": "S", "depth_Å": 0.0, "off_the_line_by_Å": 0.49, "bonded_to": "3 W", "its_shortest_bond_Å": 2.41, "Bader_charge_e": -0.7}, {"atom": "W", "depth_Å": 1.56, "off_the_line_by_Å": 1.42, "bonded_to": "6 S", "its_shortest_bond_Å": 2.41, "Bader_charge_e": 1.41}, {"atom": "W", "depth_Å": 1.56, "off_the_line_by_Å": 1.91, "bonded_to": "6 S", "its_shortest_bond_Å": 2.41, "Bader_charge_e": 1.41}, {"atom": "S", "depth_Å": 3.13, "off_the_line_by_Å": 0.49, "bonded_to": "3 W", "its_shortest_bond_Å": 2.41, "Bader_charge_e": -0.7}], "outcome_in_r²SCAN": "The F is reflected, and keeps 0.56 eV (11.1% of its energy). Nothing else leaves within 593 fs. No bond is left broken or new.", "the_trajectory_in_r²SCAN": {"fs": 593, "steps": 209, "the_projectile's_greatest_depth_Å": -1.06, "its_closest_approaches_Å": {"S": 1.3, "W": 2.92}, "what_came_clear": [{"what": "F", "through": "the top", "clear_after_fs": 534, "kinetic_energy_far_away_eV": 0.56, "degrees_from_the_normal": 48, "turned_by_degrees": 132, "cost_of_the_rest_of_its_way_when_taken_out_eV": 0.43}], "greatest_kinetic_energy_of_one_of_the_slab's_atoms_eV": {"S": {"in_the_trajectory": 3.62, "from_a_head-on_collision_of_two_free_atoms": 4.67}, "W": {"in_the_trajectory": 0.82, "from_a_head-on_collision_of_two_free_atoms": 1.7}}, "where_the_energy_is_at_the_end_eV": {"the_motion_of_all_that_left": 0.56, "the_motion_of_all_that_stayed": 2.49, "potential_energy": 1.59, "taken_up_by_friction": 0.49, "lost_by_the_total's_error": -0.14}, "some_steps": {"columns": ["fs", "the projectile's depth, Å", "its kinetic energy, eV", "its nearest atom, Å", "the slab's kinetic energy, eV", "the potential energy, eV"], "rows": [[1.2, -3.21, 5.47, "S 3.25", 0.0, -0.48], [9.6, -2.58, 5.74, "S 2.62", 0.0, -0.73], [17.7, -1.95, 6.19, "S 2.00", 0.0, -1.19], [25.8, -1.32, 4.56, "S 1.42", 0.09, 0.31], [30.3, -1.1, 1.08, "S 1.30", 1.62, 2.33], [44.7, -1.17, 0.99, "S 2.12", 0.99, 3.05], [67.9, -1.53, 0.53, "S 2.20", 4.35, 0.1], [105.2, -2.07, 0.14, "S 1.58", 1.89, 2.98], [229.4, -2.65, 0.07, "S 1.80", 1.33, 3.62], [356.9, -2.48, 0.07, "S 1.77", 1.69, 3.19], [476.3, -1.56, 1.76, "S 1.88", 2.31, 0.71], [528.7, -3.17, 1.02, "S 3.44", 2.28, 1.44], [572.0, null, null, null, 2.21, 1.92]]}}, "the_hardest_collision": {"about": "The step with the greatest force on the projectile, before anything had left. Its potential energy counts from the slab at rest and the projectile far away, and is a single point in each method on r²SCAN's structures.", "fs": 30.3, "depth_Å": -1.1, "nearest_atom": "S", "distance_Å": 1.3, "r²SCAN_force_eV_per_Å": 22.8, "the_projectile's_kinetic_energy_eV": 1.08, "potential_energy_eV": {"r²SCAN": 2.33, "r²SCAN+rVV10": 2.25, "PBEsol": 1.74, "RPBE": 2.79}, "the_methods'_spread": "1.05 eV, which is 21% of the impact's energy"}, "starting_structure": {"about": "36 atoms at and beneath the first contact, relaxed in r²SCAN. All places are in Cartesian Å, with x and y from the aim, and z from the host's top. The line of flight crosses x = y = 0 at z = 2.00.", "cell": [[-9.512, 16.475, 0.0], [-9.512, -16.475, 0.0], [0.0, 0.0, 17.1]], "r²SCAN_gap_on_these_k-points_eV": 2.03, "atoms": ["S -0.49 -0.01 0.00", "S 2.68 -0.01 0.00", "S 1.10 2.73 0.00", "S 1.10 -2.76 0.00", "S -2.08 2.73 0.00", "S -2.08 -2.76 0.00", "S -3.66 -0.01 0.00", "S 4.27 2.73 0.00", "S 4.27 -2.76 0.00", "S -0.49 5.48 0.00", "S -0.49 -5.50 0.00", "S 5.85 -0.01 0.00", "S -5.25 2.73 0.00", "S -5.25 -2.76 0.00", "W 1.09 0.90 -1.56", "W -0.49 -1.84 -1.56", "W -2.08 0.90 -1.56", "W 2.68 -1.84 -1.56", "W -0.49 3.65 -1.56", "W -3.66 -1.84 -1.56", "W 4.27 0.90 -1.56", "W 2.68 3.65 -1.56", "W 1.09 -4.59 -1.56", "W -2.08 -4.59 -1.56", "W -3.66 3.65 -1.56", "W -5.25 0.90 -1.56", "S -0.49 -0.01 -3.13", "S 2.68 -0.01 -3.13", "S 1.09 2.73 -3.13", "S 1.09 -2.76 -3.13", "S -2.08 2.73 -3.13", "S -2.08 -2.76 -3.13", "S -3.66 -0.01 -3.13", "S 4.27 2.73 -3.13", "S 4.27 -2.76 -3.13", "S -0.49 5.48 -3.13"]}, "notes_on_the_results": {"doubts": ["The total energy rose by up to 0.14 eV (3% of the impact's energy)."]}, "run_times": ["r²SCAN relaxation in VASP (108 atoms): 1,420 s on 32 vCPUs (Intel Xeon).", "single points of a free atom or molecule in VASP, in several spin states (r²SCAN) (1 atoms): 80 s on 16 vCPUs (AMD EPYC).", "a leg of a r²SCAN trajectory in VASP, 11 runs (109 atoms): 2,864 to 10,147 s each on 32 vCPUs (AMD EPYC).", "single points in VASP (r²SCAN, r²SCAN+rVV10, PBEsol, RPBE), 2 runs (108 to 109 atoms): 535 to 949 s each on 32 vCPUs (AMD EPYC, Intel Xeon).", "single points of a free atom or molecule in VASP, in several spin states (r²SCAN, r²SCAN+rVV10, PBEsol, RPBE) (1 atoms): 267 s on 16 vCPUs (AMD EPYC).", "r²SCAN single point in VASP, with Bader's charges by critic2 (108 atoms): 315 s on 32 vCPUs (AMD EPYC)."]}